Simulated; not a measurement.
{"series": "The hops that limit the travel of guests between the sites in 3C-SiC, at the charge +2", "what_changes": "the guest", "about": "These values are gathered from the members' own records, and the series may have further members that aren't given here. A pair of members is compared in the methods that have both. The methods disagree on it if two put it in opposite orders, each by more than any stated margin, and it's otherwise too close to tell if one is within that margin. Signs are counted likewise. A percentage is null where the mean size is within the margin. Agreement between methods doesn't show that they're right.", "quantities": [{"quantity": "the migration volume, in Å³", "methods_and_checks": ["Plane-wave PAW DFT, from supercells' stresses, with each method on its own lattice. This kind missed its check against measurements. The main methods missed five measured migration volumes, all small, by 93% of their mean size on average. Only one was in a host with a gap, germanium, where r²SCAN has the right sign but over twice the size. No saddle's anisotropy was checked. A migration volume can depend on the supercell's size, mostly in oxides and Ge. In r²SCAN a larger supercell changed 13 of 77 migration volumes by over 10% and 0.5 Å³, with a median of 19% among those. Ten of them were among the 32 in oxides, and two among the five in Ge."], "members": [{"member": "an interstitial Ca", "note": "The atom that moves most is Si. In its lowest form the added Ca has taken a site of Si, and the atom between the sites is the Si that it ousted.", "r²SCAN": 1.0, "HSE06": 0.7, "PBEsol": 0.8}, {"member": "an interstitial Fe", "note": "By the search, a change of spin on the way could lower the barrier.", "r²SCAN": 8.1, "HSE06": 8.5, "PBEsol": 7.8}, {"member": "an interstitial Mg", "r²SCAN": 1.6, "HSE06": 1.5, "PBEsol": 1.5}, {"member": "an interstitial Mn", "r²SCAN": 3.1, "HSE06": 2.6, "PBEsol": 3.4}, {"member": "an interstitial Pt", "note": "The atom that moves most is C. In its lowest form the added Pt has taken a site of C, and the lattice nearby has made room for the C that it ousted.", "r²SCAN": -4.4, "HSE06": -4.7, "PBEsol": -4.5}, {"member": "an interstitial Ru", "note": "The atom that moves most is Si.", "r²SCAN": 2.9, "HSE06": 2.9, "PBEsol": 2.9}, {"member": "an interstitial S", "note": "In its lowest form the added S has taken a site of C, and the lattice nearby has made room for the C that it ousted.", "r²SCAN": -2.8, "HSE06": -2.9, "PBEsol": -2.8}, {"member": "an interstitial Zn", "r²SCAN": 1.2, "HSE06": 1.1, "PBEsol": 1.1}, {"member": "an interstitial Zr", "note": "The atom that moves most is Si. By the search, a change of spin on the way could lower the barrier. In its lowest form the added Zr has taken a site of Si, and the atom between the sites is the Si that it ousted.", "r²SCAN": 2.9, "HSE06": 2.5, "PBEsol": 2.2}, {"member": "an interstitial vanadium", "note": "By the search, a change of spin on the way could lower the barrier.", "r²SCAN": 2.4, "HSE06": 2.3, "PBEsol": 2.2}], "agreement": {"margin": 0.7, "all methods": {"on_each_member's_sign": {"agree": 9, "disagree": 0, "too_close_to_tell": 1}, "on_each_pair's_order": {"agree": 34, "disagree": 0, "too_close_to_tell": 11}}, "HSE06 against r²SCAN": {"on_each_member's_sign": {"agree": 9, "disagree": 0, "too_close_to_tell": 1}, "on_each_pair's_order": {"agree": 36, "disagree": 0, "too_close_to_tell": 9}, "mean_difference": -0.15, "mean_absolute_difference_as_percent_of_the_mean_size": 7.6, "mean_absolute_difference_in_changes_between_members_as_percent_of_their_mean_size": 7.4}, "PBEsol against r²SCAN": {"on_each_member's_sign": {"agree": 10, "disagree": 0}, "on_each_pair's_order": {"agree": 34, "disagree": 0, "too_close_to_tell": 11}, "mean_difference": -0.14, "mean_absolute_difference_as_percent_of_the_mean_size": 6.6, "mean_absolute_difference_in_changes_between_members_as_percent_of_their_mean_size": 7.3}}}]}